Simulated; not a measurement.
{"formula": "MgCoBr4", "space_group": "C2/m", "property": "electric field gradients and quadrupole couplings", "method": {"name": "r²SCAN+U+rVV10 (U = 2.3 eV on Co)", "program": "dft", "known_error": "In our tests on 74 crystals, none a known magnet or with a U, 83 quadrupole couplings lay typically 10% from the measured ones, but small ones can be far off, and in four salts with nearly degenerate d orbitals Fe's Mössbauer splittings were mostly 1.6 to 3 times too large."}, "notes": ["The gradients are for atoms at rest. Vzz is the tensor's principal value of largest size. A coupling is the size of eQVzz/h, for the isotope's tabulated quadrupole moment Q (Stone, IAEA, INDC(NDS)-0833, 2021). A site's number counts its element's sites in the structure's order.", "The gradients are those of the magnetic state, whose order, uneven filling of the orbitals or slight distortion can give a site a gradient or an asymmetry that the structure's symmetry forbids. Where it makes a site's atoms differ, the largest is given. An NQR line leaves out the hyperfine field of that order, which would split it.", "The remaining notes are on the crystal's structure and ground state.", "In our tests on five chlorides and bromides, the gap in r²SCAN with a U was up to 1.5 eV too narrow.", "r²SCAN+U+rVV10 can choose the wrong magnetic order, or give one to a crystal that really has none."], "caution": "Some of these results are doubtful; see the notes after them.", "values": {"sites": {"Mg": {"Vzz_1e21_V_per_m2": 0.146, "asymmetry": 0.6, "isotope": "25Mg", "quadrupole_coupling_size_MHz": 0.704, "highest_NQR_line_MHz": 0.199}, "Co": {"Vzz_1e21_V_per_m2": 8.29, "asymmetry": 0.08, "isotope": "59Co", "quadrupole_coupling_size_MHz": 84.2, "highest_NQR_line_MHz": 18.0}, "Br1": {"Vzz_1e21_V_per_m2": -6.28, "asymmetry": 0.82, "Vzz_axis": "at 77° to its shortest bond (to Co)", "isotope": "79Br", "quadrupole_coupling_size_MHz": 46.9, "highest_NQR_line_MHz": 25.9}, "Br2": {"Vzz_1e21_V_per_m2": 6.15, "asymmetry": 0.27, "Vzz_axis": "at 14° to its shortest bond (to Co)", "isotope": "79Br", "quadrupole_coupling_size_MHz": 45.9, "highest_NQR_line_MHz": 23.2}}}, "structure": {"cell": {"a": 12.6, "b": 3.785, "c": 6.555, "beta": 99.97}, "sites": [["Mg", "2a", 0, 0, 0], ["Co", "2d", 0, 0.5, 0.5], ["Br", "4i", 0.1172, 0, 0.3779], ["Br", "4i", 0.3804, 0, 0.1318]], "relaxed_in": "r²SCAN+U+rVV10 (U = 2.3 eV on Co)", "starting_structure": "a calculated one from the Alexandria database"}, "ground_state": {"method": "r²SCAN+U+rVV10", "program": "dft", "energy_above_hull_meV_per_atom": 4, "magnetic_order": "antiferromagnetic"}, "notes_on_the_results": {"notes": ["By Löwdin's projections, Br1's p orbital along the axis of Vzz holds 1.90 electrons, and the two across it 1.84 each on average; Br2's p orbital along the axis of Vzz holds 1.84 electrons, and the two across it 1.90 each on average. These counts move charge from anions to cations, so they compare only between sites with like neighbours, and to about 0.03 electron. In our tests an imbalance of under 0.2 electron followed the gradient poorly.", "Where the asymmetry is near 1, Vzz's sign and axis say little.", "The remaining notes are on the crystal's structure and ground state.", "The electrons with a U may settle in several states, and this is the lowest that a search found in this cell."]}, "run_times": {"this_property": ["r²SCAN+U+rVV10 single point with electric field gradients (12 atoms, 120 k-points, spin-polarised): 27 s on 16 vCPUs (Intel Xeon).", "r²SCAN+U+rVV10 single point (12 atoms, 120 k-points, spin-polarised): 35 s on 16 vCPUs (Intel Xeon).", "Together these used 17 vCPU-minutes."]}}